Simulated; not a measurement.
{"formula": "Al4(P2S6)3", "space_group": "C2", "property": "vacancy", "of": {"defect": "P vacancy", "site": ["P", "4c", 0.1462, 0.1757, 0.8327], "ends_as": "S on P's site beside a vacancy of S", "charge": 0}, "method": {"name": "r²SCAN+rVV10 supercell, relaxed in a fixed cell", "program": "dft", "known_error": "In 25 pure metals the vacancy's energy was 0.3 eV from the measured one on average and up to 1.1 eV off, and five vacancies other than O's in compounds with a gap were 0.2 to 1.1 eV too low; no alloy or metallic compound was checked, and of magnetic compounds only two oxides, whose O vacancies were 0.3 and 0.9 eV too high."}, "notes": ["It is in a supercell of 84 atoms that repeats every 10.2 Å.", "In the compound the chemical potential of P is at most its element's, and wherever it is lower, the vacancy costs less by as much.", "Only the neutral defect was calculated, though in a crystal with a gap a charged one may cost less.", "An element's sites are numbered in the order in which the structure lists them.", "The remaining notes are on the crystal's structure and ground state.", "The gap in r²SCAN+rVV10 is typically 20 to 30% too narrow, by our tests."], "values": {"formation_energy_with_its_atom_put_in_its_element_eV": 2.3, "the_same_with_no_atom_moved_eV": 6.13, "element_as": "black P (space group Cmce; measured enthalpies usually start from red P or else from white P, which lies higher)", "change_of_net_moment_muB": 1.0}, "structure": {"cell": {"a": 17.579, "b": 10.152, "c": 6.72, "beta": 106.93}, "sites": [["Al", "2a", 0, 0, 0], ["Al", "2a", 0, 0.3489, 0], ["Al", "4c", 0.1741, 0.5222, 0.0011], ["P", "4c", 0.015, 0.6827, 0.1686], ["P", "4c", 0.1462, 0.1757, 0.8327], ["P", "4c", 0.1881, 0.1874, 0.1693], ["S", "4c", 0.08, 0.8466, 0.2535], ["S", "4c", 0.0773, 0.0158, 0.7556], ["S", "4c", 0.0784, 0.1773, 0.2327], ["S", "4c", 0.0853, 0.5127, 0.2326], ["S", "4c", 0.087, 0.6712, 0.7557], ["S", "4c", 0.0859, 0.3555, 0.7675], ["S", "4c", 0.246, 0.3584, 0.2469], ["S", "4c", 0.2467, 0.1782, 0.7478], ["S", "4c", 0.2485, 0.5214, 0.7483]], "relaxed_in": "r²SCAN+rVV10", "starting_structure": "a calculated one from the Materials Project"}, "ground_state": {"method": "r²SCAN+rVV10", "program": "dft", "energy_above_hull_meV_per_atom": 0, "magnetic_order": "none"}, "notes_on_the_results": {"notes": ["Of the sites that DFT relaxed, the cheapest is P2.", "Relaxing moves the nearest atoms: 3 S by between 1.53 Å inwards and 0.26 Å outwards; 1 P by 0.32 Å inwards. One S atom moves into the empty site and leaves its own, so the defect is an antisite beside a vacancy of S. The distances that shorten by 0.4 Å or more, to under 3.6 Å, are 1 S–S from 3.42 to 2.02 Å, 1 P–S from 3.38 to 2.14 Å, 1 S–S from 3.45 to 2.70 Å, 1 Al–S from 4.20 to 3.35 Å, 1 S–S from 3.81 to 3.26 Å and 1 S–S from 5.11 to 3.50 Å.", "The crystal's gap in r²SCAN+rVV10 is 2.55 eV, and the vacancy leaves 1.0 electrons in it, about 0.7 eV above the valence band, and 1.0 empty states in it, about 1.6 eV above the valence band.", "A learned potential (PET-OMat) gave DFT its first guesses. It also pushed the atoms around this vacancy to look for other minima, and the lowest that it reached in that way led DFT to the form that counts. Such a search can miss a still lower one. 18 further starting structures for DFT had a new bond between two of the vacancy's anions, or one anion moved into the empty site. Those gave no clearly lower form. Also relaxed: P3 from a pushed guess, 0.03 eV higher (its largest move is S's 1.75 Å, its shortest new contact is S–S at 2.02 Å and its highest filled level lies about 0.7 eV above the valence band); P1 from its first guess, 0.11 eV higher (its largest move is S's 1.70 Å, its shortest new contact is S–S at 2.02 Å and its highest filled level lies about 0.7 eV above the valence band); P3 from a starting structure with bonded anions, 0.13 eV higher (its largest move is S's 1.57 Å, its shortest new contact is P–S at 2.02 Å and its highest filled level lies about 0.3 eV above the valence band); P3 from its first guess, 0.20 eV higher; P2 from its first guess, 0.25 eV higher; P3 from the undistorted crystal, 0.79 eV higher; P1 from a starting structure with an anion in the empty site, 1.24 eV higher; P2 from a starting structure with an anion in the empty site, 1.35 eV higher; P3 from a starting structure with an anion in the empty site, 1.43 eV higher."]}, "run_times": {"this_property": ["The learned potential PET-OMat, relaxations of a supercell with a vacancy (83 atoms, 3 defect positions): 1.8 min on 16 vCPUs (AMD EPYC).", "r²SCAN+rVV10 relaxation in a fixed cell, 49 runs (4 k-points): from 19 s (83 atoms, 8 steps) to 90 s (83 atoms, 16 steps) on 16 vCPUs (AMD EPYC), summing to 38 min.", "r²SCAN+rVV10 single point, 62 runs: from 11 s (28 atoms, 36 k-points) to 72 s (83 atoms, 12 k-points, spin-polarised) on 16 vCPUs (AMD EPYC), summing to 33 min.", "r²SCAN+rVV10 single point (28 atoms, 12 k-points): 15 s on 4 vCPUs (Intel Xeon).", "Together these used 19 vCPU-hours.", "Its runs, timed or not, include those on the perfect crystal, but not any shared ones behind its element's energy."]}}